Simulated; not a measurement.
{"formula": "C20H8F12N2O8Ru2", "space_group": "P-1", "property": "Bader charges", "method": {"name": "r²SCAN+rVV10, with Bader's analysis of the density", "program": "our DFT code", "known_error": "In our tests on over 100 crystals, our DFT code's and VASP's mean charges of an element differed by 0.01 e in the median, and by about 0.3 e at most, in perchlorates, where our DFT code's match a calculation with all the electrons."}, "notes": ["Sites are numbered by element in the order of the structure's list, and are given only where an element's atoms differ by 0.05 e or more.", "A Bader charge is not an oxidation state: in a salt it's usually smaller, and in an alloy it also counts how the atoms share the space.", "Our own script averages the atoms' charges, and gives any maximum of the density on a bond between two like atoms of a non-metal or metalloid to those atoms.", "The remaining notes are on the crystal's structure and ground state.", "Without a U, the gap in r²SCAN+rVV10 of a compound with moments on an open d shell can be several times too narrow.", "r²SCAN+rVV10 can choose the wrong magnetic order, or give one to a crystal that really has none."], "caution": "The crystal's structure or ground state is in some doubt; see the notes after the results.", "values": {"mean_charges_e": {"N": -1.27, "H": 0.09, "Ru": 1.22, "C": 0.84, "O": -1.17, "F": -0.67}, "charges_of_unlike_sites_e": {"C1": 1.77, "C2": 0.53, "C3": 0.54, "C4": 1.93, "C5": -0.01, "C6": 1.78, "C7": 0.0, "C8": -0.02, "C9": -0.01, "C10": 1.91}, "mean_basin_volumes_Å3": {"N": 13.4, "H": 6.0, "Ru": 13.4, "C": 7.7, "O": 14.8, "F": 15.2}}, "structure": {"cell": {"a": 8.387, "b": 8.638, "c": 8.975, "alpha": 112.41, "beta": 92.35, "gamma": 91.3}, "sites": [["N", "2i", 0.0143, 0.3852, 0.3388], ["H", "2i", 0.2324, 0.629, 0.8551], ["H", "2i", 0.2958, 0.2559, 0.2846], ["H", "2i", 0.4789, 0.477, 0.7758], ["H", "2i", 0.5118, 0.2929, 0.4893], ["Ru", "2i", 0.0017, 0.1317, 0.1013], ["C", "2i", 0.1167, 0.8746, 0.2032], ["C", "2i", 0.1197, 0.5298, 0.6155], ["C", "2i", 0.1354, 0.4157, 0.451], ["C", "2i", 0.1739, 0.8044, 0.3291], ["C", "2i", 0.2468, 0.5483, 0.731], ["C", "2i", 0.2789, 0.0696, 0.9143], ["C", "2i", 0.2813, 0.3346, 0.4091], ["C", "2i", 0.3831, 0.4628, 0.6864], ["C", "2i", 0.4013, 0.3567, 0.5235], ["C", "2i", 0.4389, 0.1119, 0.8577], ["O", "2i", 0.0937, 0.7724, 0.06], ["O", "2i", 0.094, 0.0286, 0.2578], ["O", "2i", 0.2206, 0.9248, 0.836], ["O", "2i", 0.2211, 0.1836, 0.0304], ["F", "2i", 0.0489, 0.7867, 0.4111], ["F", "2i", 0.2375, 0.6549, 0.2604], ["F", "2i", 0.2823, 0.9083, 0.435], ["F", "2i", 0.4159, 0.1279, 0.7163], ["F", "2i", 0.4585, 0.0117, 0.1634], ["F", "2i", 0.5088, 0.2536, 0.9632]], "relaxed_in": "r²SCAN+rVV10", "starting_structure": "a measured one from the Crystallography Open Database"}, "ground_state": {"method": "r²SCAN+rVV10", "program": "our DFT code", "energy_above_hull_meV_per_atom": 226, "magnetic_order": "antiferromagnetic"}, "notes_on_the_results": {"notes": ["The basins leave out 7% of the cell, where the density is under 0.001 electrons per bohr³.", "The remaining notes are on the crystal's structure and ground state.", "The ground state leaves out spin–orbit coupling, which is strong on Ru, and can change or remove the moments, and with them the order and any gap."]}, "run_times": {"this_property": ["Our DFT code, r²SCAN+rVV10 single point with Bader charges (104 atoms, 36 k-points, spin-polarised): 8.8 min on 16 vCPUs (AMD EPYC)."]}}